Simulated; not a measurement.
{"formula": "Ba4P2S", "space_group": "Fd-3m", "property": "effective masses", "method": {"name": "r²SCAN+rVV10 without spin–orbit coupling or phonons, as the bare bands' conductivity masses, averaged over each edge's carriers at 300 K", "program": "The DFT code and BoltzTraP2 26.3.1", "known_error": "We have no test on bands as narrow as its holes', whose masses depend strongly on the functional, and whose real carriers often hop as small polarons, while in our tests the electrons' masses of 12 semiconductors were 8% off HSE06's."}, "notes": ["The distance to the next band is the least at one k-point, among the states within 0.1 eV of the edge.", "Spin–orbit coupling splits a degenerate valence top, and in our tests on nine cubic crystals made the holes' density-of-states mass 1.8 times lighter.", "The remaining notes are on the crystal's structure and ground state.", "The gap in r²SCAN+rVV10 is typically 20 to 30% too narrow, by our tests."], "caution": "The crystal's structure or ground state is in some doubt; see the notes after the results.", "structure": {"origin_choice": 2, "cell": {"a": 13.28}, "sites": [["Ba", "32e", 0.2395, 0.2395, 0.2395], ["P", "16c", 0, 0, 0], ["S", "8b", 0.375, 0.375, 0.375]], "relaxed_in": "r²SCAN+rVV10", "starting_structure": "a calculated one from the Alexandria database"}, "values": {"electron_mass_mₑ": 0.51, "electron_density_of_states_mass_mₑ": 0.49, "effective_density_of_conduction_states_at_300_K_per_cm3": 8.5e+18, "conduction_bottom_at": "Γ", "distance_to_the_next_conduction_band_eV": 0.45, "hole_mass_mₑ": 5.4, "hole_density_of_states_mass_mₑ": 7.4, "effective_density_of_valence_states_at_300_K_per_cm3": 5e+20, "valence_top_at": "Γ", "distance_to_the_next_valence_band_eV": 0.0}, "ground_state": {"method": "r²SCAN+rVV10", "program": "dft", "energy_above_hull_meV_per_atom": 153, "magnetic_order": "none"}, "notes_on_the_results": {"notes": ["Three bands meet at the valence top, to within 5 meV.", "The remaining notes are on the crystal's structure and ground state.", "The crystal lies 153 meV per atom above another structure of this formula, one from our own calculations in space group I-42d."]}, "run_times": {"this_property": ["r²SCAN+rVV10 single point with band energies (14 atoms, 16 k-points, bands at 10 k-points): 13 s on 4 vCPUs (AMD EPYC).", "r²SCAN+rVV10 single point with band energies, 4 runs (14 atoms, 16 k-points): from 9 s (bands at 24 k-points) to 41 s (bands at 320 k-points) on 16 vCPUs (AMD EPYC), summing to 97 s.", "BoltzTraP2, band interpolation and Boltzmann transport (14 atoms, 12 bands, 69 irreducible k-points): 5 s on 4 vCPUs (AMD EPYC).", "Together these used 27 vCPU-minutes."]}}